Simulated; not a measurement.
{"subject": "A step of wet etching: the Si–Ge bond of SiF₃–Ge(GeH₃)₃, attacked in water by HF, with 3 further water molecules", "context": "The cluster is a free molecule that stands for one site of SiGe, with no lattice to hold it. The etchant is met in dilute HF. Clusters and etchants are crossed systematically, so this needn't be a workable etch, and one step's rate isn't a film's etch rate.", "cluster_smiles": "F[Si:1](F)(F)[Ge:2]([GeH3])([GeH3])[GeH3]", "etchant_smiles": "[FH:3]", "numbered_atoms": "1 is the centre, 2 leaves it, and 3 or an atom like it attacks. Protons on N, O, S and halogens are free to move, so the names are of the starting forms.", "total_charge": 0, "method": {"search": "A learned potential (OrbMol-v2), with a correction for the solvent that we fitted to DFT, searched at random for the complexes, intermediates and saddles, with protons passing directly or by way of the other molecules. It kept only paths on which the named etchant breaks the named bond, though a water may bind the centre too, and which leave the cluster's other bonds whole. So an attack by another of the molecules, on another bond or on a capping group may be faster. Most of that search ran on a quicker network that we taught to copy the potential, which then refined the lowest. All structures are closed shells, so no path by way of radicals, or of the solid's own electrons and holes, was searched.", "structures_and_vibrations": "B3LYP-D4 in PySCF, in a C-PCM continuum of water with SMD's radii (but at least 2 Å for metals), then converged the lowest candidates, followed each saddle downhill to both its ends by relaxations in short steps, and gave the vibrations, by differences of its forces. Its basis is def2-SVP on H to F, and def2-TZVP on heavier atoms without the main groups' f functions, with diffuse functions on N, chalcogens and halogens. Every structure, vibration and energy here is from DFT or beyond. ", "energies": "Final energies are single points by PySCF, in the def2-TZVPD basis with density fitting, in SMD's continuum of water at 25 °C, with SMD18's radii for Br and I and at least 2 Å for each metal. Elements past Kr have def2's scalar-relativistic core potentials, and there is no other relativity, no spin–orbit coupling and no counterpoise correction. The second continuum is C-PCM, with 1.2 times the van der Waals radii (1.32 Å for H, and at least 2.4 Å for metals) and no surface tensions. The values in a vacuum are on the same structures. There most ions with two or more negative charges don't bind their last electrons, which only the basis holds in.", "charges_and_bond_orders": "Charges, Wiberg's bond orders (both in intrinsic atomic orbitals) and frontier levels are ωB97M-V's in SMD. Atoms are numbered by their lines in that point's own structure, and angles are in degrees.", "free_energies": "A free energy adds to each method's energy the zero-point and thermal terms of a rigid rotor and harmonic oscillator, with Grimme's free-rotor entropy for soft modes, at 1 mol/L. Each state is the lowest arrangement that was found for it, with no symmetry number or entropy of conformers, so values are for one bond. Changes of conformer and of hydrogen bonds, the moves of protons away from an intermediate's centre or within the reactants' and products' complexes, and a metal's uptake of water are all taken to be fast.", "barriers_and_rates": "The barrier is the largest rise in free energy along the path, from the separate reactants, their complex, or any intermediate that is reached before that rise's top. B3LYP-D4, with estimated thermal terms, judges which minima off the path are so reached. But where such a minimum seemed deep enough to raise the barrier, and its way in lay within about 30 kJ/mol of that top, ωB97M-V at 25 °C settles it for all methods. Every method's barrier is along the path that is lowest by ωB97M-V, which needn't be its own lowest. Rates are Eyring's, with no tunnelling or recrossing. The continuum is that of pure water at 25 °C at every temperature, which is a rough stand-in for a hot or concentrated bath, and its own entropy is counted in the energy. Bringing molecules together costs a gas's entropy here, so a barrier from the separate reactants probably grows too fast with temperature, by roughly 15 kJ/mol in 100 K, and these rates give no reliable activation energy."}, "known_errors": "These calculations missed their check against measurements, in every method. On 31 measured rates of molecules in water, ωB97M-V's barriers are 13 kJ/mol (17%) off on average, which is over a hundredfold in rate. It orders 49 of 53 clearly different pairs of molecules' rates rightly, but its differences are about as far off as the measured ones are large. Against 19 etch rates of Si, Ge and their compounds, each taken as one site's barrier, it's 27 kJ/mol (30%) off, and orders only 16 of 21 clear pairs rightly, so it doesn't predict selectivities. Its 22 activation energies are 30 kJ/mol (51%) too low on average. No molecule tested an oxidation, fluoride's attack on Si, or any bond of Si or Ge but Si–O, and nothing tested HfO₂, ZrO₂, a low-k film or any III–V compound but AlN. For bonds of Ge, ωB97M-V rightly makes SiGe slower than Si in TMAH, but with a barrier 40 kJ/mol (46%) too high. That of Ge in H₂O₂ is 57 (83%) too high, which wrongly makes it slower than Si there, though it really etches far faster. In our own tests, three new searches in place of the one, with an earlier and less thorough way of following them up, moved 102 barriers by 4 kJ/mol (6%) on average, 13 of them by over 10, and by at most 26. Converging and vibrating the structures again in a triple-zeta basis on every atom moved 21 smaller cases' barriers by 1.2 kJ/mol (1.4%) on average, and by at most 4. The forces leave out the grid's response. Adding it, on a finer grid, moved 34 structures' free energies by 0.3 kJ/mol on average (0.4% of a typical barrier), and by at most 3.", "separate_reactants": {"about": "The zero of every level is the cluster alone at 1 mol/L, and the etchant together with its waters at 1 mol/L, each in the continuum.", "cluster": {"centre": "Si2", "centre's_charge": 1.72, "centre's_neighbours": [{"atoms": "Si2–Ge5", "group": "Ge(Ge)(Ge)(Ge), which leaves", "length_ang": 2.363, "bond_order": 0.94, "charge": -0.24}, {"atoms": "Si2–F1", "group": "F", "length_ang": 1.61, "bond_order": 0.64, "charge": -0.58, "hydrogen_bonds_accepted": 0, "angle_from_the_leaving_atom": 115}, {"atoms": "Si2–F3", "group": "F", "length_ang": 1.61, "bond_order": 0.64, "charge": -0.58, "hydrogen_bonds_accepted": 0, "angle_from_the_leaving_atom": 114}, {"atoms": "Si2–F4", "group": "F", "length_ang": 1.61, "bond_order": 0.64, "charge": -0.58, "hydrogen_bonds_accepted": 0, "angle_from_the_leaving_atom": 115}], "highest_filled_eV": -9.524, "lowest_empty_eV": 0.9, "imaginary_modes_counted_as_real_per_cm": ["24i"]}, "etchant_with_its_waters": {"molecules": "HF + 3 H₂O", "highest_filled_eV": -11.694}}, "mechanism": "associative: the centre takes a new group, and the bond breaks afterwards", "lowest_path_found": [{"point": "the reactants' complex", "molecules": "Ge₄SiH₉F₃ + HF + 3 H₂O", "free_energy_at_25_C_kJ_per_mol": {"ωB97M-V": 31.5, "PBE0-D3(BJ)": 35.1, "r²SCAN-D4": 31.5, "LC-ωPBE-D3(BJ)": 33.6, "ωB97M-V in C-PCM": 37.4}, "energy_without_thermal_terms_by_ωB97M-V_kJ_per_mol": -25.3, "centre": "Si2", "centre's_charge": 1.7, "centre's_neighbours": [{"atoms": "Si2–Ge5", "group": "Ge(Ge)(Ge)(Ge), which leaves", "length_ang": 2.368, "bond_order": 0.93, "charge": -0.22}, {"atoms": "Si2–F1", "group": "F", "length_ang": 1.609, "bond_order": 0.64, "charge": -0.57, "hydrogen_bonds_accepted": 0, "angle_from_the_leaving_atom": 119}, {"atoms": "Si2–F3", "group": "F", "length_ang": 1.61, "bond_order": 0.64, "charge": -0.58, "hydrogen_bonds_accepted": 0, "angle_from_the_leaving_atom": 118}, {"atoms": "Si2–F4", "group": "F", "length_ang": 1.623, "bond_order": 0.62, "charge": -0.59, "hydrogen_bonds_accepted": 0, "angle_from_the_leaving_atom": 108}]}, {"point": "saddle 1", "what": "Between the two ends of its descents, Si2–F9 forms and H22 moves from F9 to O12.", "unstable_mode_per_cm": "159i", "that_mode_mostly_changes": ["F9–H22", "Si2–F9", "O12–H22"], "free_energy_at_25_C_kJ_per_mol": {"ωB97M-V": 30.8, "PBE0-D3(BJ)": 33.6, "r²SCAN-D4": 28.5, "LC-ωPBE-D3(BJ)": 32.4, "ωB97M-V in C-PCM": 41.7}, "energy_without_thermal_terms_by_ωB97M-V_kJ_per_mol": -22.3, "note": "By ωB97M-V, with the thermal terms, it lies under a neighbouring minimum, and so is no barrier from that side.", "centre": "Si2", "centre's_charge": 1.69, "centre's_neighbours": [{"atoms": "Si2–Ge5", "group": "Ge(Ge)(Ge)(Ge), which leaves", "length_ang": 2.373, "bond_order": 0.92, "charge": -0.2}, {"atoms": "Si2–F1", "group": "F", "length_ang": 1.638, "bond_order": 0.59, "charge": -0.6, "hydrogen_bonds_accepted": 0, "angle_from_the_leaving_atom": 103}, {"atoms": "Si2–F3", "group": "F", "length_ang": 1.62, "bond_order": 0.62, "charge": -0.57, "hydrogen_bonds_accepted": 1, "angle_from_the_leaving_atom": 122}, {"atoms": "Si2–F4", "group": "F", "length_ang": 1.611, "bond_order": 0.64, "charge": -0.58, "hydrogen_bonds_accepted": 0, "angle_from_the_leaving_atom": 121}, {"atoms": "Si2–F9", "group": "F", "length_ang": 2.388, "bond_order": 0.15, "charge": -0.61, "hydrogen_bonds_accepted": 1, "angle_from_the_leaving_atom": 82}], "other_changing_bonds": [{"atoms": "F9–H22", "length_ang": 1.175, "bond_order": 0.38}, {"atoms": "O12–H22", "length_ang": 1.173, "bond_order": 0.45}], "other_imaginary_modes_counted_as_real_per_cm": ["72i"]}, {"point": "intermediate 1", "what": "an adduct", "molecules": "Ge₄SiH₉F₄⁻ + H₃O⁺ + 2 H₂O", "free_energy_at_25_C_kJ_per_mol": {"ωB97M-V": 9.2, "PBE0-D3(BJ)": 11.2, "r²SCAN-D4": 5.9, "LC-ωPBE-D3(BJ)": 9.7, "ωB97M-V in C-PCM": 27.2}, "energy_without_thermal_terms_by_ωB97M-V_kJ_per_mol": -57.5, "centre": "Si2", "centre's_charge": 1.74, "centre's_neighbours": [{"atoms": "Si2–Ge5", "group": "Ge(Ge)(Ge)(Ge), which leaves", "length_ang": 2.391, "bond_order": 0.86, "charge": -0.23}, {"atoms": "Si2–F1", "group": "F", "length_ang": 1.697, "bond_order": 0.51, "charge": -0.64, "hydrogen_bonds_accepted": 0, "angle_from_the_leaving_atom": 92}, {"atoms": "Si2–F3", "group": "F", "length_ang": 1.762, "bond_order": 0.44, "charge": -0.61, "hydrogen_bonds_accepted": 1, "angle_from_the_leaving_atom": 91}, {"atoms": "Si2–F4", "group": "F", "length_ang": 1.655, "bond_order": 0.58, "charge": -0.58, "hydrogen_bonds_accepted": 1, "angle_from_the_leaving_atom": 123}, {"atoms": "Si2–F9", "group": "F", "length_ang": 1.639, "bond_order": 0.61, "charge": -0.6, "hydrogen_bonds_accepted": 0, "angle_from_the_leaving_atom": 124}]}, {"point": "saddle 2", "what": "Between the two ends of its descents, Si2–Ge5 breaks.", "unstable_mode_per_cm": "67i", "that_mode_mostly_changes": ["Si2–Ge5"], "free_energy_at_25_C_kJ_per_mol": {"ωB97M-V": 72.9, "PBE0-D3(BJ)": 75.8, "r²SCAN-D4": 63.8, "LC-ωPBE-D3(BJ)": 96.7, "ωB97M-V in C-PCM": 81.1}, "energy_without_thermal_terms_by_ωB97M-V_kJ_per_mol": 18.0, "centre": "Si2", "centre's_charge": 2.13, "centre's_neighbours": [{"atoms": "Si2–Ge5", "group": "Ge(Ge)(Ge)(Ge), which leaves", "length_ang": 3.251, "bond_order": 0.17, "charge": -0.45}, {"atoms": "Si2–F1", "group": "F", "length_ang": 1.581, "bond_order": 0.67, "charge": -0.56, "hydrogen_bonds_accepted": 0, "angle_from_the_leaving_atom": 82}, {"atoms": "Si2–F3", "group": "F", "length_ang": 1.595, "bond_order": 0.65, "charge": -0.58, "hydrogen_bonds_accepted": 0, "angle_from_the_leaving_atom": 175}, {"atoms": "Si2–F4", "group": "F", "length_ang": 1.581, "bond_order": 0.67, "charge": -0.55, "hydrogen_bonds_accepted": 0, "angle_from_the_leaving_atom": 73}, {"atoms": "Si2–F9", "group": "F", "length_ang": 1.581, "bond_order": 0.67, "charge": -0.56, "hydrogen_bonds_accepted": 0, "angle_from_the_leaving_atom": 78}]}, {"point": "intermediate 2", "what": "an intermediate with the bond broken and a new group on the centre", "molecules": "SiF₄ + Ge₄H₉⁻ + H₃O⁺ + 2 H₂O", "free_energy_at_25_C_kJ_per_mol": {"ωB97M-V": 64.7, "PBE0-D3(BJ)": 71.7, "r²SCAN-D4": 55.0, "LC-ωPBE-D3(BJ)": 94.1, "ωB97M-V in C-PCM": 66.0}, "energy_without_thermal_terms_by_ωB97M-V_kJ_per_mol": 8.5, "centre": "Si2", "centre's_charge": 2.17, "centre's_neighbours": [{"atoms": "Si2–Ge5", "group": "Ge(Ge)(Ge)(Ge), which leaves", "length_ang": 4.154, "bond_order": 0, "charge": -0.42}, {"atoms": "Si2–F1", "group": "F", "length_ang": 1.572, "bond_order": 0.68, "charge": -0.55, "hydrogen_bonds_accepted": 0, "angle_from_the_leaving_atom": 64}, {"atoms": "Si2–F3", "group": "F", "length_ang": 1.572, "bond_order": 0.68, "charge": -0.55, "hydrogen_bonds_accepted": 0, "angle_from_the_leaving_atom": 60}, {"atoms": "Si2–F4", "group": "F", "length_ang": 1.584, "bond_order": 0.66, "charge": -0.57, "hydrogen_bonds_accepted": 0, "angle_from_the_leaving_atom": 92}, {"atoms": "Si2–F9", "group": "F", "length_ang": 1.576, "bond_order": 0.68, "charge": -0.56, "hydrogen_bonds_accepted": 0, "angle_from_the_leaving_atom": 163}]}, {"point": "saddle 3", "what": "Between the two ends of its descents, Si2–O11 forms and H24 moves from O10 to Ge5.", "unstable_mode_per_cm": "930i", "that_mode_mostly_changes": ["O10–H24", "Ge5–H24"], "free_energy_at_25_C_kJ_per_mol": {"ωB97M-V": 66.4, "PBE0-D3(BJ)": 72.3, "r²SCAN-D4": 52.1, "LC-ωPBE-D3(BJ)": 86.2, "ωB97M-V in C-PCM": 71.3}, "energy_without_thermal_terms_by_ωB97M-V_kJ_per_mol": 13.5, "centre": "Si2", "centre's_charge": 2.11, "centre's_neighbours": [{"atoms": "Si2–Ge5", "group": "Ge(Ge)(Ge)(Ge), which leaves", "length_ang": 4.211, "bond_order": 0, "charge": -0.33}, {"atoms": "Si2–F1", "group": "F", "length_ang": 1.599, "bond_order": 0.64, "charge": -0.57, "hydrogen_bonds_accepted": 0, "angle_from_the_leaving_atom": 175}, {"atoms": "Si2–F3", "group": "F", "length_ang": 1.597, "bond_order": 0.64, "charge": -0.57, "hydrogen_bonds_accepted": 0, "angle_from_the_leaving_atom": 60}, {"atoms": "Si2–F4", "group": "F", "length_ang": 1.598, "bond_order": 0.64, "charge": -0.57, "hydrogen_bonds_accepted": 0, "angle_from_the_leaving_atom": 66}, {"atoms": "Si2–F9", "group": "F", "length_ang": 1.624, "bond_order": 0.61, "charge": -0.6, "hydrogen_bonds_accepted": 0, "angle_from_the_leaving_atom": 87}, {"atoms": "Si2–O11", "group": "OH₂", "length_ang": 2.036, "bond_order": 0.32, "charge": -0.67, "hydrogen_bonds_accepted": 1, "angle_from_the_leaving_atom": 89}], "other_changing_bonds": [{"atoms": "Ge5–H24", "length_ang": 1.906, "bond_order": 0.47}, {"atoms": "O10–H24", "length_ang": 1.205, "bond_order": 0.43}]}, {"point": "the products' complex", "molecules": "SiHOF₄⁻ + Ge₄H₁₀ + H₃O⁺ + H₂O", "free_energy_at_25_C_kJ_per_mol": {"ωB97M-V": -68.2, "PBE0-D3(BJ)": -52.0, "r²SCAN-D4": -71.0, "LC-ωPBE-D3(BJ)": -62.0, "ωB97M-V in C-PCM": -48.7}, "energy_without_thermal_terms_by_ωB97M-V_kJ_per_mol": -131.5, "centre": "Si2", "centre's_charge": 2.06, "centre's_neighbours": [{"atoms": "Si2–Ge5", "group": "GeH(Ge)(Ge)(Ge), which leaves", "length_ang": 4.346, "bond_order": 0, "charge": 0.02}, {"atoms": "Si2–F1", "group": "F", "length_ang": 1.63, "bond_order": 0.6, "charge": -0.59, "hydrogen_bonds_accepted": 0}, {"atoms": "Si2–F3", "group": "F", "length_ang": 1.684, "bond_order": 0.53, "charge": -0.64, "hydrogen_bonds_accepted": 0}, {"atoms": "Si2–F4", "group": "F", "length_ang": 1.699, "bond_order": 0.5, "charge": -0.62, "hydrogen_bonds_accepted": 1}, {"atoms": "Si2–F9", "group": "F", "length_ang": 1.63, "bond_order": 0.6, "charge": -0.6, "hydrogen_bonds_accepted": 0}, {"atoms": "Si2–O12", "group": "OH", "length_ang": 1.678, "bond_order": 0.66, "charge": -0.84, "hydrogen_bonds_accepted": 1}]}], "barrier": {"at_25_C_kJ_per_mol": {"ωB97M-V": 72.9, "PBE0-D3(BJ)": 75.8, "r²SCAN-D4": 63.8, "LC-ωPBE-D3(BJ)": 96.7, "ωB97M-V in C-PCM": 81.1}, "range_over_the_methods_kJ_per_mol": 32.9, "that_range_as_percent_of_ωB97M-V's_barrier": 45, "by_ωB97M-V_it_runs": "from the separate reactants to saddle 2", "its_parts_by_ωB97M-V_kJ_per_mol": {"energy_in_a_vacuum": 44.2, "the_continuum": -26.2, "zero_point_energy": 4.0, "thermal_enthalpy": 1.5, "minus_T_times_entropy": 49.4}, "the_same_rise_by_the_structures'_B3LYP-D4_kJ_per_mol": 105.4}, "rates": [{"celsius": 25, "barrier_by_ωB97M-V_kJ_per_mol": 72.9, "log10_of_the_rate_per_second_with_1_mol_per_L_of_etchant": {"ωB97M-V": 0.0, "PBE0-D3(BJ)": -0.5, "r²SCAN-D4": 1.6, "LC-ωPBE-D3(BJ)": -4.2, "ωB97M-V in C-PCM": -1.4}, "log10_of_the_dilute_rate_constant_from_the_separate_reactants_by_ωB97M-V_L_per_mol_s": 0.0}, {"celsius": 80, "barrier_by_ωB97M-V_kJ_per_mol": 82.6, "log10_of_the_rate_per_second_with_1_mol_per_L_of_etchant": {"ωB97M-V": 0.6, "PBE0-D3(BJ)": 0.2, "r²SCAN-D4": 2.0, "LC-ωPBE-D3(BJ)": -2.9, "ωB97M-V in C-PCM": -0.6}}], "net_reaction": {"about": "That bond's reaction with the neutral reagent, between separate molecules in the continuum with no explicit water, each at 1 mol/L but for water, which is pure. Against eight measured equilibria, ωB97M-V's net reactions are 28 kJ/mol (109%) too favourable for the four in which HF replaces a borate's OH, and 6 (47%) off on average for the rest. Against the NBS tables (Wagman et al., J. Phys. Chem. Ref. Data 11, Suppl. 2, 1982), ωB97M-V in SMD hydrates a lone HF 14 kJ/mol (43%) too weakly, and a water 4 kJ/mol (16%) too strongly, which by itself makes the side with HF too high.", "smiles": "F + F[Si](F)(F)[Ge]([GeH3])([GeH3])[GeH3] >> F[Si](F)(F)F + [GeH3][GeH]([GeH3])[GeH3]", "free_energy_at_25_C_kJ_per_mol": {"ωB97M-V": -99.6, "PBE0-D3(BJ)": -85.7, "r²SCAN-D4": -105.2, "LC-ωPBE-D3(BJ)": -87.4, "ωB97M-V in C-PCM": -108.5}, "energy_without_thermal_terms_by_ωB97M-V_kJ_per_mol": -86.1}, "other_saddles_or_held_points": {"about": "These are the structures' own B3LYP-D4 energies, with no thermal terms, above the reactants' complex. None is on the paths above.", "list": [{"between": ["an adduct", "an adduct"], "is_a_saddle": true, "energy_kJ_per_mol": 41.7, "changing_bonds_ang": ["Si–F 2.24", "F–H 1.06", "O–H 1.32"]}, {"between": ["the products' complex", "an intermediate with the bond broken and a new group on the centre"], "is_a_saddle": true, "energy_kJ_per_mol": 45.0, "changing_bonds_ang": ["Ge–H 1.98", "O–H 1.15"]}, {"between": ["an adduct", "an adduct"], "is_a_saddle": true, "energy_kJ_per_mol": 45.9, "changing_bonds_ang": ["Si–O 2.80"]}, {"between": ["an adduct", "an adduct"], "is_a_saddle": true, "energy_kJ_per_mol": 47.6, "changing_bonds_ang": ["Si–O 2.81", "O–H 1.46", "O–H 1.05"]}, {"between": ["the products' complex", "an adduct"], "is_a_saddle": true, "energy_kJ_per_mol": 62.5, "changing_bonds_ang": ["Si–Ge 3.37", "Ge–H 2.23", "O–H 1.02"]}, {"between": ["an intermediate with the bond broken and a new group on the centre", "an intermediate with the bond broken and a new group on the centre"], "is_a_saddle": true, "energy_kJ_per_mol": 65.4, "changing_bonds_ang": ["O–H 1.19", "O–H 1.22"]}, {"between": ["the products' complex", "an intermediate with the bond broken and a new group on the centre"], "is_a_saddle": true, "energy_kJ_per_mol": 69.4, "changing_bonds_ang": ["Si–O 3.21"]}, {"between": ["an intermediate with the bond broken and a new group on the centre", "an adduct"], "is_a_saddle": true, "energy_kJ_per_mol": 71.5, "changing_bonds_ang": ["Si–Ge 3.41", "O–H 1.36", "O–H 1.10"]}, {"between": ["intermediate 1", "an intermediate with the bond broken and a new group on the centre"], "is_a_saddle": true, "energy_kJ_per_mol": 83.5, "changing_bonds_ang": ["Si–Ge 3.40", "Si–O 1.87", "O–H 1.09", "O–H 1.38"]}, {"between": ["the products' complex", "intermediate 1"], "is_a_saddle": true, "energy_kJ_per_mol": 85.4, "changing_bonds_ang": ["Si–Ge 3.33", "Si–O 1.94", "Ge–H 2.30", "O–H 1.02"]}]}, "starts_in_the_search": 8433, "doubts": ["Some of these results are doubtful; see the notes after them."], "series": ["SiF₃ bound to a larger piece of Si or SiGe, in which what changes is the group that leaves", "SiF₃–Ge(GeH₃)₃ with each etchant"], "structures_ang": {"the separate cluster": ["F 1.381 2.529 -1.550", "Si 0.359 2.199 -0.351", "F -0.966 3.034 -0.725", "F 0.973 2.987 0.911", "Ge -0.016 -0.105 0.017", "Ge 2.185 -1.148 0.171", "Ge -1.272 -0.265 2.104", "Ge -1.291 -0.909 -1.905", "H 1.997 -2.652 0.444", "H 2.993 -0.519 1.321", "H 2.951 -0.962 -1.153", "H -1.559 -1.750 2.393", "H -0.448 0.329 3.263", "H -2.604 0.498 1.982", "H -0.506 -0.660 -3.206", "H -1.530 -2.421 -1.736", "H -2.648 -0.184 -1.979"], "the reactants' complex": ["F 1.359 -1.649 0.582", "Si 1.026 -1.120 -0.901", "F 2.275 -0.211 -1.354", "F 1.279 -2.462 -1.777", "Ge -1.151 -0.317 -1.371", "Ge -0.928 1.899 -2.369", "Ge -2.111 -1.891 -2.972", "Ge -2.439 -0.262 0.700", "F 2.515 -0.282 3.885", "O 3.485 1.130 1.674", "O 0.894 1.095 0.807", "O 0.241 0.204 3.233", "H -2.289 2.326 -2.953", "H -0.498 2.927 -1.303", "H 0.119 1.878 -3.499", "H -3.542 -1.444 -3.333", "H -2.171 -3.310 -2.370", "H -1.265 -1.936 -4.260", "H -1.952 -1.358 1.669", "H -2.301 1.110 1.384", "H -3.924 -0.512 0.370", "H 4.060 0.579 1.121", "H 0.349 0.562 2.307", "H 3.306 0.588 2.470", "H 0.582 1.945 0.462", "H 1.537 -0.115 3.636", "H -0.312 -0.589 3.143", "H 1.854 1.215 1.018"], "saddle 1": ["F -0.702 -3.114 -1.677", "Si -0.715 -2.248 -0.287", "F 0.689 -2.786 0.318", "F -1.913 -3.014 0.471", "Ge -0.978 -0.014 -1.042", "Ge 1.247 0.894 -1.473", "Ge -2.147 -0.197 -3.183", "Ge -2.306 1.301 0.516", "F -0.696 -1.164 1.841", "O 1.321 2.419 2.396", "O 3.113 -1.356 1.043", "O 1.306 -0.237 2.644", "H 2.074 -0.122 -2.287", "H 1.104 2.190 -2.297", "H 2.003 1.213 -0.172", "H -1.281 -0.939 -4.222", "H -2.462 1.213 -3.725", "H -3.476 -0.964 -3.018", "H -2.914 2.502 -0.241", "H -1.466 1.843 1.687", "H -3.459 0.449 1.082", "H 0.300 -0.683 2.236", "H 1.712 2.623 1.530", "H 0.398 2.710 2.315", "H 3.393 -0.720 0.365", "H 2.507 -1.958 0.578", "H 2.039 -0.599 2.065", "H 1.308 0.759 2.537"], "intermediate 1": ["F -2.107 0.856 2.521", "Si -1.597 -0.479 1.605", "F -1.164 -1.895 0.651", "F -2.910 -0.295 0.615", "Ge 0.526 0.523 1.146", "Ge 2.309 -1.118 0.883", "Ge 1.133 2.035 2.964", "Ge 0.378 1.922 -0.851", "F -1.884 -1.487 2.865", "O 1.198 -1.440 -2.873", "O -2.737 0.027 -2.193", "O -1.130 -1.937 -1.935", "H 3.605 -0.447 0.376", "H 2.627 -1.789 2.239", "H 1.935 -2.238 -0.111", "H 0.208 3.272 2.991", "H 1.023 1.332 4.336", "H 2.586 2.538 2.809", "H -0.735 2.980 -0.684", "H 0.066 1.119 -2.132", "H 1.713 2.666 -1.076", "H -1.075 -1.984 -0.938", "H 1.862 -1.788 -2.254", "H 1.323 -0.476 -2.851", "H -2.250 0.835 -2.425", "H -2.958 0.131 -1.247", "H -0.190 -1.728 -2.301", "H -1.754 -1.135 -2.129"], "saddle 2": ["F 0.281 -3.251 -0.731", "Si 0.863 -2.464 -1.972", "F 1.654 -3.602 -2.762", "F -0.207 -1.984 -3.033", "Ge -0.822 -0.033 -0.625", "Ge -1.327 1.400 1.333", "Ge -3.089 -0.097 -1.596", "Ge 0.128 1.775 -2.018", "F 2.001 -1.415 -1.649", "O 0.583 -0.749 3.826", "O 1.522 -1.039 1.476", "O 2.904 0.977 0.777", "H -2.328 2.569 1.097", "H -0.049 2.068 1.913", "H -1.925 0.597 2.527", "H -3.094 -0.633 -3.055", "H -3.834 1.267 -1.659", "H -4.044 -1.044 -0.816", "H -0.697 3.084 -2.183", "H 0.454 1.315 -3.468", "H 1.501 2.256 -1.451", "H 2.424 1.412 0.048", "H 0.431 -1.601 4.267", "H -0.295 -0.333 3.770", "H 1.138 -0.926 2.431", "H 0.749 -0.994 0.842", "H 2.101 -0.211 1.241", "H 2.974 1.654 1.470"], "intermediate 2": ["F 2.142 -0.108 1.010", "Si 1.761 -1.100 2.169", "F 0.569 -2.076 1.855", "F 1.258 -0.185 3.360", "Ge -1.369 0.148 -0.261", "Ge -2.645 0.021 1.859", "Ge -3.215 1.065 -1.639", "Ge -0.324 2.351 0.218", "F 3.020 -1.866 2.728", "O 1.005 -1.454 -1.721", "O 2.217 0.713 -2.336", "O 2.521 -2.613 0.058", "H -3.617 -1.195 1.904", "H -3.539 1.249 2.202", "H -1.731 -0.162 3.105", "H -2.724 1.591 -3.021", "H -4.298 0.004 -1.993", "H -4.014 2.255 -1.029", "H 0.744 2.735 -0.859", "H 0.467 2.399 1.557", "H -1.257 3.598 0.270", "H 1.591 -1.947 -1.052", "H 1.747 1.434 -1.877", "H 0.182 -1.099 -1.210", "H 1.514 -0.602 -2.006", "H 2.167 0.937 -3.279", "H 3.461 -2.532 -0.177", "H 2.366 -3.566 0.165"], "saddle 3": ["F 2.209 0.272 -3.956", "Si 1.281 0.068 -2.670", "F 1.155 -1.424 -2.115", "F 1.016 1.359 -1.767", "Ge -0.876 -0.702 0.864", "Ge -2.044 1.373 0.209", "Ge -1.997 -2.330 -0.608", "Ge -2.041 -1.163 2.988", "F -0.147 0.095 -3.443", "O 2.137 -0.029 1.141", "O 3.012 0.026 -1.600", "O 1.567 2.488 1.609", "H -3.523 1.497 0.671", "H -2.068 1.613 -1.324", "H -1.335 2.628 0.802", "H -3.488 -2.584 -0.249", "H -1.319 -3.727 -0.570", "H -1.994 -1.903 -2.098", "H -1.719 -0.109 4.083", "H -3.591 -1.192 2.881", "H -1.643 -2.532 3.606", "H 2.000 0.960 1.316", "H 2.559 -0.088 0.255", "H 1.003 -0.408 0.993", "H 3.616 -0.720 -1.778", "H 3.561 0.831 -1.643", "H 2.039 3.125 1.049", "H 0.632 2.579 1.355"], "the products' complex": ["F -2.649 -0.453 0.910", "Si -2.160 0.777 1.860", "F -2.847 1.888 0.797", "F -1.456 -0.345 2.924", "Ge 0.320 -0.477 -1.481", "Ge 1.209 1.792 -1.474", "Ge 1.858 -1.954 -2.663", "Ge -1.867 -0.509 -2.557", "F -3.193 1.231 3.037", "O 1.659 0.589 2.146", "O 0.918 -1.681 2.895", "O -0.663 1.521 1.711", "H 0.170 2.806 -0.948", "H 1.608 2.216 -2.903", "H 2.465 1.892 -0.578", "H 3.251 -1.959 -1.996", "H 1.336 -3.407 -2.688", "H 2.032 -1.485 -4.123", "H -1.693 -0.419 -4.089", "H -2.630 -1.813 -2.241", "H -2.736 0.684 -2.110", "H 1.462 -0.397 2.462", "H 1.218 -1.930 3.784", "H 2.141 0.552 1.299", "H -0.022 -1.418 2.994", "H 0.184 -0.977 -0.027", "H -0.643 2.276 1.102", "H 0.728 1.001 1.955"]}, "notes_on_the_results": {"doubts": ["The structures' own method gives a barrier 32 kJ/mol higher, so ωB97M-V's own saddle may lie elsewhere."]}, "run_times": ["search by a learned potential (OrbMol-v2) plus a model of solvation (28 atoms): 889 s on 32 vCPUs (AMD EPYC).", "convergence of saddles, with the descents to their ends, by B3LYP-D4 in C-PCM water, in PySCF, 22 runs (28 atoms): 137 to 5,346 s each on 16 vCPUs (AMD EPYC, Intel Xeon).", "relaxation of the lowest candidates by B3LYP-D4 in C-PCM water, in PySCF, 5 runs (28 atoms): 860 to 1,801 s each on 16 vCPUs (AMD EPYC, Intel Xeon).", "vibrations by B3LYP-D4 in C-PCM water, in PySCF, 7 runs (28 atoms): 976 to 1,830 s each on 32 vCPUs (AMD EPYC).", "def2-TZVPD single points in PySCF, in four functionals in SMD water, and in ωB97M-V also in C-PCM and a vacuum, 13 runs (28 atoms): 789 to 1,790 s each on 8 vCPUs (AMD EPYC, Intel Xeon).", "search by a learned potential (OrbMol-v2) plus a model of solvation, 3 runs (11 to 17 atoms): 23 to 238 s each on 16 vCPUs (AMD EPYC).", "relaxation of the lowest candidates by B3LYP-D4 in C-PCM water, in PySCF, 2 runs (14 to 17 atoms): 34 to 483 s each on 8 vCPUs (AMD EPYC, Intel Xeon).", "vibrations by B3LYP-D4 in C-PCM water, in PySCF, 2 runs (14 to 17 atoms): 192 to 472 s each on 16 vCPUs (AMD EPYC).", "relaxation of the lowest candidates by B3LYP-D4 in C-PCM water, in PySCF, 3 runs (2 to 11 atoms): 12 to 117 s each on 4 vCPUs (AMD EPYC, Intel Xeon).", "vibrations by B3LYP-D4 in C-PCM water, in PySCF, 3 runs (2 to 11 atoms): 7 to 113 s each on 4 vCPUs (AMD EPYC).", "search by a learned potential (OrbMol-v2) plus a model of solvation, 2 runs (2 to 5 atoms): 11 to 22 s each on 4 vCPUs (AMD EPYC, Intel Xeon).", "def2-TZVPD single points in PySCF, in four functionals in SMD water, and in ωB97M-V also in C-PCM and a vacuum, 5 runs (2 to 17 atoms): 11 to 491 s each on 4 vCPUs (AMD EPYC, Intel Xeon)."]}